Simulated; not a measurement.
{"fragment": "Cu(CH3N(CH3)CH2CH(CH2)O)(dmap)", "formula": "CuC10H23N2O2", "abbreviations": {"dmap": "1-dimethylamino-2-propoxide, C5H12NO"}, "face": "θ-CuAl₂(001)", "about": "Part of a network of reactions for the thermal atomic layer deposition of CuAl2 on itself. The slab was cut from the crystal at rev-vdW-DF2's lattice (a = 6.044, c = 4.870 Å), and is 7.1 Å thick, with its lowest 55% of atoms held and Al outermost. In rev-vdW-DF2 it had the lowest surface energy of 29 endings of 9 low-index faces that aren't polar, each in its smallest cell, at chemical potentials midway between those of the film's equilibria with its two neighbouring solids. In rev-vdW-DF2's tests of this slab with Cl, CO and an adatom, a finer k-mesh than the energies' moved an energy of adsorption by up to 0.07 eV (5.8%), a wider cell (where the site was the same) by 0.02 eV (1.8%), and more held layers by 0.10 eV (8.0%), where the percentages are of those energies' mean size. The film is taken to be this form of the crystal, though it may grow in another, or be amorphous.", "method": "Plane-wave PAW DFT. rev-vdW-DF2 made the structures and vibrations, from starts that learned potentials proposed, and r²SCAN+rVV10, optB88-vdW and RPBE are single points on those structures. optB88-vdW is close kin to rev-vdW-DF2, so their agreement shows little, and RPBE has no dispersion, so it binds large fragments too weakly. A star marks what is adsorbed. Each fragment is alone in its cell on a clean face, where a film that grows is crowded and rough. Energies are electronic, with no zero-point energy unless they say so. The slab is Al80Cu30, with its lowest 60 atoms held, in a cell of 1.83 nm² by 25 Å, with a dipole correction. Its k-mesh is 2×2 shifted for structures and 3×3 for energies, which are extrapolated from a Gaussian smearing of 0.2 eV. Each energy had a search for lower electronic states. rev-vdW-DF2's also tested for a magnet, and the other methods have spin only where it found one. Free molecules and solids were relaxed in rev-vdW-DF2 too, in cells and meshes of their own, and each method has one cutoff for them and the slab. Atoms count as bonded within 1.22 times the sum of their covalent radii plus 0.1 Å, and hollows of different stacking aren't told apart. Wavenumbers are with the slab held still, so by the reduced mass the stretch of a bond to one of its atoms is too low, by up to about half where that atom is much the lighter.", "search": "The learned potential PET-MAD relaxed 112 starts, which were made by docking it at random sites. It then tried 96 changes to the lowest. Another learned potential relaxed 144 more starts. DFT relaxed 4 of the proposed structures.", "known_errors": ["Against 9 binding energies of H, O and small molecules on Ru, Rh and Ir, derived from measurements, the mean absolute error was 0.33 eV (29% of the mean size) in rev-vdW-DF2, 0.49 (43%) in r²SCAN+rVV10, 0.33 (29%) in optB88-vdW and 0.29 (25%) in RPBE. In rev-vdW-DF2, all of them were too strong. RPBE's error is mostly that of NH₃ and two alkanes, which it binds too weakly or not at all. In rev-vdW-DF2, 7 differences between them of over 0.2 eV (0.61 on average) were 25% off, and 100% had the right sign. So rev-vdW-DF2 missed our pass mark (0.2 eV and 25%, with differences under 50% off and 85% right in sign). Trends between faces are barely tested. No measured case had a halogen, a precursor or a large ligand, or was on Mo or a compound.", "In all 26 whole reactions that were checked against tabulated enthalpies (of metal halides, carbonyls and RuO₄), all four methods put the way from the gaseous precursor to the film too far uphill, by a mean 1.6 to 1.9 eV a molecule (47% to 57% of the mean size). Their spread doesn't show this error, and how it's shared among the steps is unknown.", "A random 75 early fragments were searched again, about three times as hard and from another seed. In rev-vdW-DF2 that found a state over 0.1 eV lower (3% of a mean formation energy) in 6 of them, by at most 0.8 eV. The larger ones among them had had about 50 to 65 starts on PET-MAD, where later ones have 112."], "first_starts_that_became_something_else_on_PET-MAD": {"Cu(dmap)* + CH3N(CH3)CH2CH(CH2)O*": 20, "Cu(CH3N(CH3)CH2CH(CH2)O)* + dmap*": 6, "CuO(CH3N(CH3)CH2CHCH2)* + dmap*": 2, "Cu(CH3N(CH3)CH2C(CH2)O)* + dmap* + H*": 1, "others": 3}, "formation_energy_eV": {"reaction": "Cu(solid) + 10 CH4(g) + 2 H2O(g) + 2 NH3(g) → Cu(CH3N(CH3)CH2CH(CH2)O)(dmap)* + 13.5 H2(g)", "rev-vdW-DF2": 6.4, "r²SCAN+rVV10": 7.25, "optB88-vdW": 5.94, "RPBE": 11.18, "range": "5.24 eV, 68% of their mean size (1.31 eV without RPBE)", "signs": "agree"}, "in_rev-vdW-DF2": {"bonded": "Cu to 4 Al and 1 Cu; C to 1 Al; O to 1 Al (×2); N to 1 Al", "bonds_to_the_slab_Å": {"Cu1–Cu(s)": [2.46], "Cu1–Al(s)": [2.54, 2.55, 2.89, 2.93], "C2–Al(s)": [2.03], "O7–Al(s)": [1.79], "O26–Al(s)": [1.81], "N30–Al(s)": [2.3]}, "own_bonds_Å": {"C2–C5": 1.52, "C5–O7": 1.43, "C5–C8": 1.54, "Cu1–N11": 2.14, "C8–N11": 1.48, "N11–C12": 1.47, "N11–C16": 1.48, "C20–C24": 1.52, "C24–O26": 1.42, "C24–C27": 1.54, "C27–N30": 1.5, "N30–C31": 1.49, "N30–C35": 1.48}, "bader_charge_e": -2.43, "bader_charges_e": {"Cu1": 0.01, "C2": -0.62, "C5": 0.53, "O7": -1.35, "C8": 0.29, "N11": -0.94, "C12": 0.31, "C16": 0.3, "C20": 0.01, "C24": 0.55, "O26": -1.33, "C27": 0.26, "N30": -1.06, "C31": 0.27, "C35": 0.28}, "work_function_eV": {"clean": 4.06, "with_it": 2.96}, "d_band_centre_of_the_bonded_atoms_when_clean_eV": -3.81, "largest_move_of_a_slab_atom_Å": 0.62, "poses_and_their_eV_above_it_on_the_structures_mesh": [["Cu to 4 Al and 1 Cu; C to 1 Al; O to 1 Al (×2); N to 1 Al", 0.0], ["Cu to 3 Al; C to 1 Al; O to 2 Al; O to 1 Al; N to 1 Al", 0.13], ["Cu to 3 Al; C to 1 Al; O to 2 Al; O to 1 Al", 0.14], ["Cu to 3 Al; C to 1 Al; O to 1 Al (×2); N to 1 Al", 0.21]], "structure_Å": "Cu1 0.00 0.00 1.45; C2 1.58 -3.93 2.25; H3 1.04 -4.64 2.90; H4 2.65 -4.18 2.35; C5 1.33 -2.50 2.72; H6 1.94 -2.30 3.62; O7 1.69 -1.52 1.75; C8 -0.15 -2.35 3.10; H9 -0.34 -2.92 4.03; H10 -0.78 -2.79 2.30; N11 -0.59 -0.94 3.28; C12 0.05 -0.35 4.46; H13 -0.23 -0.92 5.38; H14 1.14 -0.38 4.36; H15 -0.28 0.69 4.58; C16 -2.05 -0.91 3.49; H17 -2.56 -1.37 2.63; H18 -2.39 0.13 3.58; H19 -2.32 -1.47 4.41; C20 2.52 3.47 3.19; H21 3.06 3.68 4.13; H22 1.59 4.07 3.18; H23 3.14 3.82 2.35; C24 2.15 1.99 3.08; H25 1.49 1.79 3.94; O26 1.38 1.73 1.92; C27 3.27 0.95 3.29; H28 3.53 0.97 4.37; H29 2.81 -0.02 3.06; N30 4.57 0.96 2.55; C31 5.24 -0.31 2.94; H32 6.25 -0.34 2.52; H33 4.66 -1.16 2.57; H34 5.31 -0.37 4.05; C35 5.43 2.08 2.99; H36 5.49 2.11 4.09; H37 6.44 1.94 2.58; H38 5.05 3.04 2.62; Cu(s) 0.37 0.13 -0.98; Al(s) -1.50 1.54 0.09; Al(s) 1.83 1.90 0.17; Al(s) -1.25 -1.60 -0.09; Al(s) 2.11 -1.37 0.02; Al(s) 1.14 -4.35 0.31; Al(s) 4.36 1.02 0.26"}, "notes_on_the_results": {"doubts": ["It is 0.13 eV higher in rev-vdW-DF2 in the lowest pose found with no bond past the usual limit."]}, "run_times": ["a search for a fragment's poses with the learned potential PET-MAD (148 atoms): 1,172 s on 16 vCPUs (AMD EPYC).", "relaxations with a learned potential, and not DFT (148 atoms): 42 s on one shared H100.", "rev-vdW-DF2 relaxation of a slab, 5 runs (110 to 148 atoms): 31 to 326 s each on 16 vCPUs (AMD EPYC).", "rev-vdW-DF2 single point on a slab, with a search for lower electronic states, 3 runs (110 to 148 atoms): 31 to 250 s each on 16 vCPUs (AMD EPYC).", "r²SCAN+rVV10 single point on a slab, with a search for lower electronic states, 2 runs (110 to 148 atoms): 165 to 277 s each on 16 vCPUs (AMD EPYC, Intel Xeon).", "optB88-vdW single point on a slab, with a search for lower electronic states, 2 runs (110 to 148 atoms): 62 to 66 s each on 16 vCPUs (AMD EPYC).", "RPBE single point on a slab, with a search for lower electronic states, 2 runs (110 to 148 atoms): 41 to 220 s each on 16 vCPUs (AMD EPYC, Intel Xeon).", "rev-vdW-DF2 force constants of an adsorbate by finite differences in the DFT code, 7 runs (148 atoms): 706 to 2,122 s each on 16 vCPUs (AMD EPYC, Intel Xeon)."]}